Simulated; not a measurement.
{"formula": "BiTe2", "space_group": "C2/m", "property": "relaxed structure and formation energy", "method": {"name": "r²SCAN+rVV10", "program": "dft", "known_error": "On layered crystals in our tests, it missed measured formation enthalpies by 0.08 eV per atom and volumes by 1.9% on average. Its competing phases and elements may have used any of our builds. Put on one zero, their energies agreed within 0.13 meV per atom in nine of ten, but about one magnetic run in fifty ended in another state."}, "notes": ["A learned potential took the relaxation's first steps, and DFT finished it. No distortion of lower symmetry was looked for, except any that an order of spins or orbitals brings, so the crystal may be unstable against one.", "The hull is built from a list of measured and predicted phases of these elements, in the same method. Most of those were relaxed by a learned potential and then loosely by DFT, which in a few left the potential's cell as it was.", "Without spin–orbit coupling, which lowers free atoms of Tl, Pb, Bi and Po, the cohesive energy is too high.", "A label such as Bi1 counts that element's sites, in the structure's order.", "The formation energy is relative to rhombohedral Bi and trigonal Te.", "Without spin–orbit coupling, the gap in r²SCAN+rVV10 of a compound of Pb, Bi or Po can be far wider than the real one, as it is in PbTe and Bi₂Te₃.", "With spin–orbit coupling a gap in r²SCAN+rVV10 is usually too narrow, so it needn't be nearer the real one than the gap without."], "caution": "Some of these results are doubtful; see the notes after them.", "structure": {"cell": {"a": 18.362, "b": 4.422, "c": 13.193, "beta": 128.14}, "sites": [["Bi", "4i", 0.1164, 0, 0.4045], ["Bi", "4i", 0.1969, 0, 0.0854], ["Te", "4i", 0.1542, 0, 0.8325], ["Te", "4i", 0.2954, 0, 0.6616], ["Te", "4i", 0.4082, 0, 0.4494], ["Te", "4i", 0.4624, 0, 0.0645]], "relaxed_in": "r²SCAN+rVV10", "before_relaxation": {"source": "a guess, made by putting other elements into another crystal's structure, and relaxing or resizing it with learned potentials", "space_group": "C2/m", "cell": {"a": 18.365, "b": 4.502, "c": 13.524, "beta": 127.68}, "sites": [["Bi", "4i", 0.1204, 0, 0.4163], ["Bi", "4i", 0.1931, 0, 0.0764], ["Te", "4i", 0.1569, 0, 0.835], ["Te", "4i", 0.3, 0, 0.6609], ["Te", "4i", 0.4073, 0, 0.4454], ["Te", "4i", 0.4631, 0, 0.064]]}}, "values": {"formation_energy_eV_per_atom": -0.176, "energy_above_hull_meV_per_atom": 47, "cohesive_energy_eV_per_atom": 2.69, "band_gap_eV": 0.5, "gap_is_direct": false, "least_direct_gap_eV": 0.52, "density_g_per_cm3": 7.32, "volume_Å3_per_atom": 35.11, "magnetic_order": "none", "formation_energy_with_spin_orbit_eV_per_atom": -0.114, "band_gap_with_spin_orbit_eV": 0.0, "states_at_fermi_level_with_spin_orbit_per_eV_per_atom": null, "dimensions_of_bonding": 2, "is_polar": false, "nearest_neighbours_Å": {"Te–Te": 2.76, "Bi–Te": 2.92}, "neighbours": {"Bi1": "5 Te (1 at 2.92, 2 at 3.14 and 2 at 3.16 Å)", "Bi2": "5 Te (1 at 2.92, 2 at 3.14 and 2 at 3.20 Å)", "Te1": "3 Bi (1 at 2.92 and 2 at 3.14 Å)", "Te2": "3 Bi (1 at 2.92 and 2 at 3.16 Å)", "Te3": "1 Te at 2.76 Å and 2 Bi at 3.14 Å", "Te4": "1 Te at 2.78 Å and 2 Bi at 3.20 Å"}, "lowest_mixture_of_other_formulas": [{"formula": "Bi2Te3", "space_group": "R-3m", "share_of_atoms": 0.833, "formation_energy_eV_per_atom": -0.268, "structure_is_from": "the Materials Project"}, {"formula": "Te", "share_of_atoms": 0.167}], "energy_above_that_mixture_meV_per_atom": 47}, "notes_on_the_results": {"notes": ["The values with spin–orbit coupling rest on a further run, with no atom moved. All the others leave it out. In our tests on four compounds of Pb, formation energies lay 0.12 eV per atom below measured enthalpies on average without the coupling, and 0.03 below with it. Its states at the Fermi level have no value with spin–orbit coupling, since the mesh of k-points doesn't resolve so few.", "With a gap as narrow as this crystal's, r²SCAN+rVV10 can put the wrong valley lowest, as it does in Ge.", "Through its 5 Te, each Bi shares edges with 4 Bi.", "The strongest bonds, judged by their lengths, form layers, and the shortest contact between those is Te–Te at 3.60 Å.", "Learned potentials relaxed some other structures of this formula and put them higher, and DFT didn't calculate them, so one may still be lower.", "No moments survive from a start with parallel spins.", "The band gap is indirect, from a point near k = (0.99, 0.26, −0.52) to a point near k = (0.87, 0.26, −0.53). At their nearest, the two edges' k-points lie 0.05 Å⁻¹ apart. The least direct gap lies at a point near k = (0.94, 0.26, −0.52). Here k is in the reciprocal axes of the conventional cell.", "With spin–orbit coupling any gap is at most 0.05 eV."]}, "run_times": {"relaxation_and_ground_state": ["The learned potential PET-MAD, first guess at the structure, which DFT may not use (12 atoms): 17 s on 4 vCPUs (AMD EPYC).", "r²SCAN+rVV10 single point, 2 runs (12 atoms): 13 s (36 k-points) and 14 s (20 k-points, spin-polarised) on 4 vCPUs (AMD EPYC).", "r²SCAN+rVV10 relaxation, 2 runs (12 atoms): 10 s (96 k-points, 2 steps) and 17 s (48 k-points, 9 steps) on 16 vCPUs (AMD EPYC).", "r²SCAN+rVV10 single point with band energies, 6 runs (12 atoms, 60 k-points): from 8 s (bands at 71 k-points) to 17 s (bands at 115 k-points) on 16 vCPUs, summing to 61 s.", "r²SCAN+rVV10+SOC single point with band energies (12 atoms, 36 k-points, bands at 12 k-points): 19 s on 16 vCPUs (Intel Xeon).", "r²SCAN+rVV10+SOC single point with density of states (12 atoms, 48 k-points, 384-point k-mesh for the density of states): 6.4 min on 16 vCPUs (AMD EPYC).", "Together these used 2.2 vCPU-hours."]}}